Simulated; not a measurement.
{"material": "amorphous SiO₂/largely crystalline HfO₂ with an oxide layer of 50% Sr and 50% Zr, at 10.9×10¹⁴ cations/cm²", "family": "thinner and thicker dipole layers between amorphous silica and largely crystalline hafnia", "design": {"dopant": "Zr", "codopant": "Sr", "share": 50, "cations": 12}, "added_cations_1e14_per_cm2": {"Sr": 5.44, "Zr": 5.44}, "method": "Learned potentials made this structure. NEP89 quenched the two films, and PET-MAD relaxed them, and then, with every mass set to 25 u, melted the middle of the stack at 5000 K, held it at 3200 K for 4.5 ps, cooled it to 1400 K in 9 ps and then to 100 K, and relaxed it. r²SCAN at 500 eV (PAW, Γ point, dipole correction) then relaxed it for up to 12 steps, towards 0.12 eV/Å. Atoms tagged 0 stayed where the potentials put them, and those tagged 2 moved as one body. The undoped stacks' and crystalline oxides' values were calculated beforehand in the DFT code, with the same PAW files. A threshold shift is the vacuum step of a blank, which is the same stack with a layer of HfO₂, less this stack's. The blank's layer has as many cations as this one. What HSE06 adds to the blank is taken from a blank with eight. No cell was tested for whether bonds still join the silica to the hafnia.", "check_against_measurements": "At this dose the method failed its check. With La, Al and Y, mean shifts from the blank were 0.37 V off, where predicting no shift gives 0.29, though the three came out in the measured order. From the stack with no layer, which wasn't the check's zero, they were 0.20 V off. The measured values were interpolated or scaled from other doses, and the other elements and quantities are unchecked at this one. Measured with Sr alone, in other stacks: the most negative of five caps of unknown dose (Kirsch et al., Applied Physics Letters, 2008), whose shifts were 0.25 to 0.6 V in size (Sivasubramani et al., VLSI Symposium 2007). No measured shift was compared for Zr.", "limits": "There is no silicon channel, gate metal or fixed charge, and the layer was put at the interface by hand. The potentials have no explicit long-range electrostatics. PET-MAD's energies favour large dipoles more than r²SCAN's do, so it probably exaggerates differences between layers. The slab's free faces can set its gap. The melt's height is fixed by an assumed volume for each oxide, which the added thickness mostly repeats.", "note": "This is one small glass. Its step scatters from glass to glass by 0.6 to 1.2 V, depending on the layer, so only the mean of many is a prediction. A state's shares are as the DFT code divides it among the atoms, and another division would give other shares.", "zero_of_the_shifts": "The blank only adds HfO₂ to HfO₂, which should shift nothing, yet its vacuum step lies 0.41 ± 0.05 V from that of the stack with no layer, for an unknown cause. So the zero of these shifts is unsure by about that much, and those from the blank were mostly more negative than the measured ones.", "threshold_shift_of_all_cells_V": {"mean": -0.906, "standard_error": 0.074, "cells": 127, "mean_from_the_stack_with_no_layer": -0.501}, "r2SCAN": {"vacuum_step_hafnia_less_silica_eV": -0.41, "slab_gap_eV": 3.12, "highest_filled_state_shares": {"O": 0.94, "Si": 0.0, "Hf": 0.02, "Zr": 0.02, "Sr": 0.02}, "lowest_empty_state_shares": {"O": 0.53, "Si": 0.45, "Hf": 0.0, "Zr": 0.0, "Sr": 0.02}, "threshold_shift_V": -0.659, "largest_force_left_eV_per_angstrom": 0.422, "dopants": {"Sr": {"effective_coordination_number": 5.24, "oxygen_bond_angstrom": 2.492, "share_of_its_oxygens_on_Si": 0.5, "share_of_its_oxygens_on_Hf": 0.43}, "Zr": {"effective_coordination_number": 5.5, "oxygen_bond_angstrom": 2.09, "share_of_its_oxygens_on_Si": 0.2, "share_of_its_oxygens_on_Hf": 0.77}}, "Si_O_Si_bridges": 40, "oxygens_on_one_Si": 15, "O_O_bonds": 0}, "HSE06_on_that_structure": {"vacuum_step_hafnia_less_silica_eV": -0.507, "slab_gap_eV": 4.168}, "structure_from_the_learned_potentials": {"cell_angstrom": [10.5, 10.5, 31.0], "elements": "O O Si O Si O Si O O O O Si O Si O O Si O O O O O O Si O O O O Si O O O Si Si Si O O Si O O Si O Si O O Si Si O O Si O Si Si O Si Si O O O O O O O O O O O Si O O Si Si O O Hf Hf O O O Hf Hf O O O O Hf Hf O Hf O Hf Hf O O O O O O O Hf Hf O O O O O O O O O Hf Hf O O O Hf Hf O O Hf O Hf O O O O Hf O Hf Hf O Hf Hf O O O O O Hf O Hf O O O O O O Zr Zr O O O O O O O O Sr Zr O Zr O O Zr Zr O O Sr Sr Sr O Sr Sr O", "tags": "000011001110110101010000001100001000010110110011101011110100011001001010111221221112122122212111212211112111122112121222212221112221122212121221111111111111111111111111111111", "positions_angstrom": [[2.664, 7.051, 7.713], [5.564, 3.476, 8.184], [6.219, 0.589, 7.214], [2.446, 10.055, 9.124], [4.074, 3.931, 12.1], [6.157, 9.49, 10.03], [6.163, 3.412, 6.684], [1.375, 8.033, 5.68], [2.899, 7.109, 13.297], [6.762, 6.901, 10.292], [10.291, 2.299, 14.585], [8.824, 4.387, 7.502], [4.578, 3.023, 13.34], [4.09, 1.605, 14.079], [7.292, 1.156, 8.326], [0.831, 5.358, 10.579], [5.41, 6.345, 6.19], [4.203, 7.38, 9.881], [6.736, 7.254, 5.881], [7.828, 0.827, 11.051], [0.376, 8.959, 7.932], [8.032, 5.595, 8.182], [9.531, 3.603, 8.742], [0.558, 3.048, 8.764], [3.46, 4.846, 8.763], [6.916, 9.828, 6.48], [2.441, 3.996, 12.216], [5.272, 0.544, 13.831], [0.179, 8.973, 6.333], [4.008, 6.889, 5.496], [3.392, 2.081, 8.784], [5.607, 4.732, 5.866], [1.061, 4.012, 11.38], [7.649, 8.38, 6.672], [3.836, 6.4, 8.64], [9.908, 4.815, 6.361], [5.872, 1.86, 6.217], [7.971, 0.187, 16.613], [5.21, 6.528, 7.789], [1.315, 7.861, 10.089], [9.656, 3.616, 13.782], [7.77, 8.082, 8.282], [5.568, 7.97, 10.562], [9.348, 6.929, 10.103], [9.162, 8.438, 6.034], [3.307, 0.58, 8.162], [8.009, 6.82, 9.252], [9.639, 0.019, 16.862], [10.358, 3.397, 12.27], [0.934, 4.253, 6.256], [4.714, 5.389, 12.284], [4.21, 3.451, 9.048], [7.139, 0.28, 9.796], [7.574, 9.75, 15.382], [0.997, 9.314, 9.401], [4.485, 6.772, 13.098], [0.987, 2.714, 5.634], [4.538, 3.375, 10.65], [1.383, 4.032, 7.785], [1.86, 5.415, 5.622], [4.829, 0.07, 7.91], [1.174, 2.84, 10.24], [0.12, 10.168, 10.396], [2.594, 0.757, 6.707], [7.766, 3.491, 6.702], [2.726, 0.943, 13.521], [0.278, 0.039, 5.827], [2.464, 6.873, 6.093], [5.156, 8.012, 12.135], [0.528, 1.597, 8.016], [0.292, 6.887, 10.864], [1.073, 1.298, 6.486], [0.12, 8.126, 14.997], [4.426, 7.278, 17.518], [8.869, 5.174, 21.361], [2.503, 8.78, 25.083], [1.033, 8.783, 23.69], [10.478, 7.18, 17.845], [9.003, 8.791, 23.482], [2.505, 1.778, 25.082], [8.88, 8.666, 21.408], [7.64, 3.568, 21.788], [7.473, 7.179, 18.527], [1.357, 0.031, 25.504], [2.29, 0.061, 21.574], [2.504, 5.276, 25.08], [10.421, 3.529, 23.967], [10.135, 1.572, 19.731], [7.758, 5.281, 25.067], [3.802, 7.028, 25.453], [5.167, 7.03, 23.977], [3.608, 5.316, 21.348], [3.801, 0.029, 25.458], [2.55, 3.643, 21.259], [8.085, 3.358, 13.713], [10.191, 7.01, 21.84], [9.004, 1.78, 23.485], [1.6, 2.362, 17.154], [1.036, 5.278, 23.684], [5.165, 0.03, 23.98], [6.24, 7.197, 20.04], [7.725, 5.537, 16.38], [4.881, 0.106, 21.646], [2.406, 8.649, 16.288], [3.75, 8.784, 23.497], [7.769, 4.671, 19.522], [10.251, 8.798, 19.949], [7.312, 1.602, 20.235], [2.134, 5.752, 15.843], [6.279, 8.781, 23.684], [5.168, 3.529, 23.977], [8.97, 1.9, 21.363], [2.363, 6.912, 21.526], [6.281, 1.778, 23.69], [10.284, 4.987, 14.323], [10.422, 7.03, 23.966], [3.536, 1.823, 21.272], [9.054, 7.033, 25.435], [6.611, 0.028, 25.502], [7.756, 8.781, 25.069], [9.007, 5.282, 23.482], [6.29, 3.499, 20.3], [1.357, 3.53, 25.504], [9.052, 0.033, 25.445], [3.753, 1.777, 23.496], [9.848, 0.039, 21.831], [0.408, 8.817, 16.811], [4.233, 3.915, 17.497], [7.759, 1.779, 25.073], [10.419, 0.033, 23.97], [3.801, 3.526, 25.453], [3.514, 2.033, 17.627], [6.028, 0.132, 19.559], [6.281, 5.281, 23.683], [6.612, 3.534, 25.498], [1.36, 7.027, 25.498], [2.467, 1.559, 19.531], [9.052, 3.532, 25.438], [0.903, 7.056, 20.05], [3.753, 5.276, 23.497], [3.285, 5.658, 17.38], [1.035, 1.781, 23.688], [6.613, 7.032, 25.497], [4.917, 7.164, 21.848], [2.332, 8.642, 19.76], [7.136, 10.301, 17.941], [10.172, 3.518, 21.783], [0.965, 0.074, 19.976], [1.045, 6.564, 14.257], [4.07, 1.921, 15.679], [9.736, 3.812, 17.502], [7.206, 9.26, 20.567], [2.334, 5.742, 19.143], [4.875, 8.776, 19.7], [10.129, 5.509, 19.81], [0.227, 7.082, 12.427], [4.965, 3.479, 21.862], [0.762, 0.946, 12.19], [3.587, 8.816, 21.41], [1.469, 10.109, 18.038], [3.368, 9.013, 18.028], [4.442, 0.166, 17.904], [7.954, 1.784, 16.263], [10.181, 2.163, 16.59], [8.838, 5.661, 17.946], [5.182, 5.354, 19.998], [4.919, 2.058, 19.597], [7.518, 0.878, 13.504], [6.484, 3.755, 15.484], [0.97, 3.562, 19.411], [5.21, 6.908, 14.502], [6.624, 7.674, 16.25], [3.664, 9.253, 14.301], [7.686, 6.864, 21.396]]}, "structure_after_r2SCAN": {"cell_angstrom": [10.5, 10.5, 31.0], "elements": "O O Si O Si O Si O O O O Si O Si O O Si O O O O O O Si O O O O Si O O O Si Si Si O O Si O O Si O Si O O Si Si O O Si O Si Si O Si Si O O O O O O O O O O O Si O O Si Si O O Hf Hf O O O Hf Hf O O O O Hf Hf O Hf O Hf Hf O O O O O O O Hf Hf O O O O O O O O O Hf Hf O O O Hf Hf O O Hf O Hf O O O O Hf O Hf Hf O Hf Hf O O O O O Hf O Hf O O O O O O Zr Zr O O O O O O O O Sr Zr O Zr O O Zr Zr O O Sr Sr Sr O Sr Sr O", "tags": "000011001110110101010000001100001000010110110011101011110100011001001010111221221112122122212111212211112111122112121222212221112221122212121221111111111111111111111111111111", "positions_angstrom": [[2.664, 7.051, 7.713], [5.564, 3.476, 8.184], [6.219, 0.589, 7.214], [2.446, 10.055, 9.124], [4.118, 4.037, 12.019], [6.196, 9.521, 10.081], [6.163, 3.412, 6.684], [1.375, 8.033, 5.68], [2.912, 7.087, 13.249], [6.785, 6.923, 10.307], [10.118, 2.665, 14.384], [8.824, 4.387, 7.502], [4.614, 3.019, 13.168], [3.733, 1.769, 13.929], [7.292, 1.156, 8.326], [1.021, 5.49, 10.305], [5.41, 6.345, 6.19], [4.224, 7.396, 9.878], [6.736, 7.254, 5.881], [7.711, 1.039, 11.067], [0.376, 8.959, 7.932], [8.032, 5.595, 8.182], [9.531, 3.603, 8.742], [0.558, 3.048, 8.764], [3.46, 4.846, 8.763], [6.916, 9.828, 6.48], [2.507, 4.208, 12.096], [4.778, 0.537, 13.835], [0.179, 8.973, 6.333], [4.008, 6.889, 5.496], [3.392, 2.081, 8.784], [5.607, 4.732, 5.866], [1.137, 4.216, 11.264], [7.649, 8.38, 6.672], [3.836, 6.4, 8.64], [9.908, 4.815, 6.361], [5.872, 1.86, 6.217], [8.004, 0.976, 16.306], [5.21, 6.528, 7.789], [1.279, 8.064, 10.202], [9.603, 4.043, 13.638], [7.77, 8.082, 8.282], [5.587, 7.981, 10.585], [9.378, 6.938, 10.047], [9.162, 8.438, 6.034], [3.307, 0.58, 8.162], [8.014, 6.821, 9.248], [9.658, 0.779, 16.545], [10.352, 3.874, 12.154], [0.934, 4.253, 6.256], [4.808, 5.463, 12.242], [4.21, 3.451, 9.048], [7.128, 0.342, 9.821], [7.637, 10.606, 15.001], [0.942, 9.44, 9.396], [4.505, 6.798, 13.132], [0.987, 2.714, 5.634], [4.609, 3.412, 10.612], [1.383, 4.032, 7.785], [1.86, 5.415, 5.622], [4.829, 0.07, 7.91], [1.147, 2.911, 10.255], [0.012, 10.364, 10.278], [2.594, 0.757, 6.707], [7.766, 3.491, 6.702], [2.371, 1.341, 13.154], [0.278, 0.039, 5.827], [2.464, 6.873, 6.093], [5.16, 8.049, 12.16], [0.528, 1.597, 8.016], [0.328, 6.909, 10.781], [1.073, 1.298, 6.486], [0.458, 8.774, 14.474], [4.504, 8.109, 17.171], [8.917, 6.071, 20.954], [2.568, 9.674, 24.677], [1.097, 9.677, 23.284], [10.533, 8.092, 17.335], [9.068, 9.685, 23.076], [2.569, 2.672, 24.677], [8.94, 9.554, 21.011], [7.705, 4.446, 21.382], [7.481, 8.074, 18.082], [1.422, 0.926, 25.098], [2.345, 0.898, 21.16], [2.568, 6.17, 24.675], [10.485, 4.424, 23.562], [10.159, 2.417, 19.256], [7.822, 6.176, 24.661], [3.866, 7.923, 25.047], [5.231, 7.925, 23.571], [3.654, 6.199, 20.93], [3.865, 0.923, 25.052], [2.606, 4.509, 20.923], [8.019, 3.99, 13.446], [10.263, 7.898, 21.451], [9.068, 2.675, 23.079], [1.532, 3.333, 16.928], [1.1, 6.173, 23.278], [5.229, 0.924, 23.574], [6.299, 8.058, 19.636], [7.951, 6.573, 15.893], [4.949, 0.987, 21.26], [2.533, 9.53, 15.83], [3.814, 9.678, 23.091], [7.773, 5.649, 19.166], [10.315, 9.646, 19.551], [7.369, 2.501, 19.8], [2.143, 6.446, 15.885], [6.344, 9.676, 23.278], [5.232, 4.424, 23.571], [9.027, 2.779, 20.939], [2.425, 7.834, 21.202], [6.346, 2.673, 23.285], [10.301, 5.246, 14.465], [10.487, 7.925, 23.56], [3.585, 2.701, 20.905], [9.119, 7.928, 25.029], [6.676, 0.922, 25.096], [7.821, 9.676, 24.663], [9.072, 6.177, 23.076], [6.342, 4.382, 19.907], [1.421, 4.425, 25.098], [9.117, 0.927, 25.04], [3.818, 2.671, 23.091], [9.936, 0.935, 21.404], [0.529, 9.671, 16.301], [4.404, 4.599, 17.054], [7.823, 2.674, 24.667], [10.483, 0.927, 23.564], [3.866, 4.42, 25.047], [3.454, 2.819, 17.344], [6.066, 0.998, 19.202], [6.346, 6.176, 23.277], [6.677, 4.428, 25.092], [1.424, 7.922, 25.092], [2.46, 2.442, 19.193], [9.116, 4.426, 25.032], [1.004, 7.95, 19.729], [3.818, 6.171, 23.091], [3.532, 6.39, 17.206], [1.1, 2.676, 23.282], [6.678, 7.926, 25.091], [4.987, 8.008, 21.435], [2.401, 9.494, 19.334], [7.138, 11.006, 17.585], [10.224, 4.397, 21.342], [1.009, 0.921, 19.566], [1.024, 6.849, 14.242], [3.583, 2.327, 15.416], [9.589, 4.648, 17.27], [7.265, 10.143, 20.202], [2.486, 6.543, 18.925], [4.943, 9.618, 19.319], [10.191, 6.453, 19.401], [0.222, 6.905, 12.352], [5.035, 4.413, 21.458], [0.15, 1.229, 12.194], [3.658, 9.686, 21.004], [1.544, 10.961, 17.597], [3.447, 9.861, 17.583], [4.487, 1.036, 17.664], [7.888, 2.588, 16.1], [10.137, 2.984, 16.439], [8.9, 6.62, 17.564], [5.182, 6.226, 19.506], [4.936, 2.942, 19.271], [6.903, 1.673, 13.35], [6.602, 4.752, 15.282], [0.985, 4.468, 19.098], [5.255, 6.749, 14.528], [6.578, 8.533, 15.784], [2.987, 9.513, 13.476], [7.762, 7.766, 20.995]]}, "run_times": ["melt and quench of 2 cells with the learned potential PET-MAD, 64 runs (174 atoms): 2,868 to 5,263 s each on 4 vCPUs (AMD EPYC, Intel Xeon).", "r²SCAN relaxation, 127 runs (174 atoms): 126 to 1,047 s each on 16 vCPUs (AMD EPYC, Intel Xeon).", "HSE06 single point, 4 runs (174 atoms): 421 to 773 s each on 16 vCPUs (AMD EPYC)."]}